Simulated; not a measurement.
{"material": "amorphous SiO₂/largely crystalline HfO₂ with an oxide layer of 75% Ba and 25% Ge", "family": "dipole layers between amorphous silica and largely crystalline hafnia", "design": {"dopant": "Ba", "codopant": "Ge", "share": 25}, "added_cations_1e14_per_cm2": {"Ba": 5.44, "Ge": 1.81}, "method": "Learned potentials made this structure. NEP89 quenched the two films, and PET-MAD relaxed them, and then, with every mass set to 25 u, melted the middle of the stack at 5000 K, held it at 3200 K for 4.5 ps, cooled it to 1400 K in 9 ps and then to 100 K, and relaxed it. r²SCAN at 500 eV (PAW, Γ point, dipole correction) then relaxed it for up to 12 steps, towards 0.12 eV/Å. Atoms tagged 0 stayed where the potentials put them, and those tagged 2 moved as one body. The undoped stacks' and crystalline oxides' values were calculated beforehand in the DFT code, with the same PAW files. A threshold shift is the vacuum step of a blank, which is the same stack with a layer of HfO₂, less this stack's.", "check_against_measurements": "This method missed its check: for six elements, differences between mean shifts were 0.32 V off, where 0.25 was allowed and predicting no change gives 0.44. That supports a large change's direction, and not its size. The other quantities are unchecked. No measured shift was compared for Ba. No measured shift was compared for Ge.", "limits": "There is no silicon channel, gate metal or fixed charge, and the layer was put at the interface by hand. The potentials have no explicit long-range electrostatics. PET-MAD's energies favour large dipoles more than r²SCAN's do, so it probably exaggerates differences between layers. The slab's free faces can set its gap. The melt's height is fixed by an assumed volume for each oxide, which the added thickness mostly repeats.", "note": "This is one small glass. Its step scatters from glass to glass by 0.6 to 1.2 V, depending on the layer, so only the mean of many is a prediction. A state's shares are as the DFT code divides it among the atoms, and another division would give other shares.", "zero_of_the_shifts": "The blank only adds HfO₂ to HfO₂, which should shift nothing, yet its vacuum step lies 0.26 ± 0.05 V from that of the stack with no layer, for an unknown cause. So the zero of these shifts is unsure by about that much, and those from the blank were mostly more negative than the measured ones.", "threshold_shift_of_all_cells_V": {"mean": -1.152, "standard_error": 0.093, "cells": 126, "mean_from_the_stack_with_no_layer": -0.889}, "r2SCAN": {"vacuum_step_hafnia_less_silica_eV": -1.536, "slab_gap_eV": 3.855, "highest_filled_state_shares": {"O": 0.95, "Si": 0.04, "Hf": 0.0, "Ba": 0.01, "Ge": 0.0}, "lowest_empty_state_shares": {"O": 0.39, "Si": 0.0, "Hf": 0.61, "Ba": 0.0, "Ge": 0.0}, "threshold_shift_V": -0.36, "largest_force_left_eV_per_angstrom": 0.062, "dopants": {"Ba": {"effective_coordination_number": 6.02, "oxygen_bond_angstrom": 2.753, "share_of_its_oxygens_on_Si": 0.68, "share_of_its_oxygens_on_Hf": 0.36}, "Ge": {"effective_coordination_number": 3.91, "oxygen_bond_angstrom": 1.758, "share_of_its_oxygens_on_Si": 0.12, "share_of_its_oxygens_on_Hf": 0.75}}, "Si_O_Si_bridges": 43, "oxygens_on_one_Si": 11, "O_O_bonds": 0}, "structure_from_the_learned_potentials": {"cell_angstrom": [10.5, 10.5, 30.0], "elements": "O O O O Si Si O Si Si Si Si O O Si O O O O Si O O O Si O O O Si Si O Si Si Si Si O O O O Si O O O Si O Si O O O O Si O O O O O O Si Si O Si O O O O O Si O O O O Si O O Hf O O O O O O O O O O O O O O Hf O Hf O Hf O O Hf O O O O O Hf Hf O Hf O O O O O Hf O Hf Hf Hf O Hf O Hf O Hf O O O O O O Hf Hf Hf O Hf O O O Hf Hf Hf O O O O Hf Hf O O O O O Ba O O Ba O O Ba Ba Ge O Ba O Ge Ba", "tags": "111001101011111101001001001001000101011101111011100000110100111010100101112111121122211222112212121121212222222112221212121211122212112121121112111111111111111111", "positions_angstrom": [[1.136, 3.004, 10.45], [3.497, 6.022, 13.726], [0.287, 6.24, 13.725], [1.158, 9.436, 7.513], [10.282, 9.322, 8.319], [7.454, 5.848, 12.562], [1.567, 2.23, 17.208], [3.871, 9.848, 6.827], [1.63, 1.759, 11.429], [7.702, 5.45, 6.779], [3.767, 0.21, 9.709], [6.532, 9.673, 12.74], [0.987, 5.661, 11.259], [9.577, 5.936, 14.878], [4.187, 8.486, 12.908], [9.705, 3.041, 13.037], [6.388, 6.367, 6.58], [0.609, 0.568, 11.974], [8.786, 3.986, 9.172], [4.925, 8.612, 6.657], [10.207, 4.74, 9.21], [4.45, 1.598, 9.149], [5.206, 7.167, 7.34], [8.903, 9.814, 12.015], [5.641, 7.363, 8.905], [8.546, 9.056, 5.739], [4.502, 6.854, 12.801], [4.771, 2.083, 7.636], [7.656, 3.997, 6.044], [1.075, 4.579, 10.012], [1.164, 9.407, 5.901], [3.706, 4.853, 8.236], [9.131, 0.048, 6.142], [4.894, 4.86, 9.377], [3.899, 6.18, 7.3], [8.373, 3.391, 10.584], [9.299, 10.493, 7.772], [8.376, 3.043, 12.205], [4.474, 0.648, 13.192], [8.126, 5.926, 14.187], [9.624, 7.906, 7.859], [10.4, 9.675, 11.488], [4.336, 6.592, 11.184], [7.841, 0.144, 12.914], [2.471, 0.768, 10.428], [0.422, 7.996, 5.493], [4.76, 10.028, 10.778], [6.822, 5.903, 10.929], [5.507, 6.238, 10.108], [3.931, 3.467, 7.404], [6.352, 2.299, 7.503], [4.395, 0.877, 6.592], [0.125, 0.099, 5.436], [2.744, 9.601, 5.643], [8.166, 0.426, 14.439], [3.002, 1.465, 17.011], [9.46, 7.758, 6.223], [0.483, 8.237, 12.077], [7.792, 2.586, 6.85], [8.871, 6.288, 6.003], [7.224, 4.146, 12.712], [7.502, 1.615, 12.194], [8.936, 6.405, 11.897], [8.246, 1.367, 5.86], [4.952, 9.856, 12.419], [8.867, 2.793, 8.061], [2.497, 2.495, 12.535], [2.251, 5.004, 8.934], [7.91, 5.144, 8.384], [0.006, 6.642, 12.154], [3.472, 9.816, 8.415], [10.486, 9.491, 9.888], [1.785, 2.628, 19.287], [0.929, 0.51, 19.445], [1.471, 9.546, 24.561], [0.666, 9.128, 17.284], [10.0, 4.61, 15.632], [8.386, 4.29, 18.915], [5.696, 5.959, 20.636], [6.714, 6.048, 24.564], [0.601, 4.276, 18.936], [9.209, 7.247, 18.581], [1.786, 7.796, 22.745], [9.529, 9.551, 24.512], [9.526, 6.055, 24.519], [8.535, 0.894, 18.843], [3.096, 4.279, 18.989], [5.566, 0.798, 24.133], [4.316, 4.305, 22.551], [8.158, 6.051, 23.042], [5.804, 9.76, 20.78], [4.828, 7.896, 20.514], [4.316, 0.798, 22.546], [7.042, 4.3, 22.748], [7.11, 5.911, 19.148], [7.041, 0.799, 22.748], [3.225, 6.197, 20.805], [4.272, 6.058, 24.51], [8.44, 6.068, 20.88], [0.453, 5.918, 20.789], [5.57, 4.3, 24.136], [4.561, 0.894, 20.411], [7.04, 7.8, 22.751], [4.551, 4.283, 20.401], [1.789, 0.798, 22.744], [9.568, 0.8, 22.558], [9.528, 2.549, 24.513], [6.715, 9.55, 24.564], [1.787, 4.302, 22.739], [2.904, 9.547, 23.028], [4.273, 9.551, 24.501], [9.723, 0.935, 20.464], [2.152, 9.607, 18.689], [0.324, 0.798, 24.139], [9.567, 4.302, 22.559], [5.566, 7.799, 24.137], [1.164, 8.049, 19.645], [0.324, 4.299, 24.14], [6.636, 9.215, 17.37], [0.321, 7.797, 24.143], [3.234, 9.608, 20.666], [1.47, 6.044, 24.562], [8.813, 9.504, 20.727], [1.471, 2.552, 24.556], [5.845, 4.285, 18.752], [3.127, 2.517, 20.913], [7.072, 2.609, 18.886], [2.907, 6.05, 23.031], [8.156, 9.55, 23.04], [4.273, 2.55, 24.5], [9.703, 4.269, 20.44], [6.715, 2.549, 24.56], [5.92, 0.845, 18.827], [3.344, 1.218, 18.69], [8.158, 2.549, 23.039], [9.872, 7.618, 20.495], [2.905, 2.551, 23.026], [5.676, 2.594, 20.613], [8.384, 2.533, 20.867], [9.569, 7.796, 22.558], [1.419, 6.534, 17.398], [1.832, 5.899, 19.284], [7.171, 9.811, 19.208], [4.316, 7.798, 22.548], [0.39, 2.594, 20.763], [6.229, 6.469, 17.36], [4.582, 8.228, 15.738], [6.695, 7.87, 19.59], [5.771, 0.406, 15.579], [2.868, 10.364, 16.736], [4.0, 2.325, 16.126], [1.791, 4.062, 14.364], [6.041, 6.501, 13.206], [9.69, 7.307, 15.783], [2.258, 8.403, 14.912], [5.912, 4.541, 15.752], [10.455, 7.535, 17.329], [7.155, 2.585, 16.905], [9.477, 2.104, 15.939], [4.09, 8.159, 18.567], [5.364, 7.988, 17.218], [4.98, 2.769, 11.7]]}, "structure_after_r2SCAN": {"cell_angstrom": [10.5, 10.5, 30.0], "elements": "O O O O Si Si O Si Si Si Si O O Si O O O O Si O O O Si O O O Si Si O Si Si Si Si O O O O Si O O O Si O Si O O O O Si O O O O O O Si Si O Si O O O O O Si O O O O Si O O Hf O O O O O O O O O O O O O O Hf O Hf O Hf O O Hf O O O O O Hf Hf O Hf O O O O O Hf O Hf Hf Hf O Hf O Hf O Hf O O O O O O Hf Hf Hf O Hf O O O Hf Hf Hf O O O O Hf Hf O O O O O Ba O O Ba O O Ba Ba Ge O Ba O Ge Ba", "tags": "111001101011111101001001001001000101011101111011100000110100111010100101112111121122211222112212121121212222222112221212121211122212112121121112111111111111111111", "positions_angstrom": [[1.164, 3.026, 10.456], [3.637, 6.12, 13.79], [0.32, 6.374, 13.672], [1.158, 9.436, 7.513], [10.282, 9.322, 8.319], [7.494, 5.935, 12.507], [1.577, 2.83, 16.937], [3.871, 9.848, 6.827], [1.66, 1.799, 11.454], [7.702, 5.45, 6.779], [3.783, 0.212, 9.707], [6.545, 9.739, 12.731], [1.01, 5.71, 11.232], [9.613, 6.152, 14.832], [4.176, 8.549, 12.794], [9.647, 3.104, 13.044], [6.388, 6.367, 6.58], [0.637, 0.607, 11.989], [8.786, 3.986, 9.172], [4.925, 8.612, 6.657], [10.207, 4.731, 9.221], [4.45, 1.598, 9.149], [5.206, 7.167, 7.34], [8.893, 9.924, 11.925], [5.641, 7.363, 8.905], [8.546, 9.056, 5.739], [4.547, 6.942, 12.768], [4.771, 2.083, 7.636], [7.656, 3.997, 6.044], [1.08, 4.597, 10.012], [1.164, 9.407, 5.901], [3.706, 4.853, 8.236], [9.131, 0.048, 6.142], [4.898, 4.861, 9.373], [3.899, 6.18, 7.3], [8.343, 3.41, 10.582], [9.299, 10.493, 7.772], [8.322, 3.109, 12.208], [4.442, 0.707, 13.081], [8.172, 6.03, 14.117], [9.624, 7.906, 7.859], [10.404, 9.743, 11.458], [4.339, 6.562, 11.184], [7.851, 0.21, 12.885], [2.526, 0.79, 10.486], [0.422, 7.996, 5.493], [4.828, 10.03, 10.719], [6.838, 5.926, 10.894], [5.509, 6.24, 10.095], [3.931, 3.467, 7.404], [6.352, 2.299, 7.503], [4.395, 0.877, 6.592], [0.125, 0.099, 5.436], [2.744, 9.601, 5.643], [8.232, 0.503, 14.391], [2.992, 2.02, 16.768], [9.46, 7.758, 6.223], [0.488, 8.31, 12.033], [7.792, 2.586, 6.85], [8.871, 6.288, 6.003], [7.198, 4.238, 12.705], [7.429, 1.693, 12.218], [8.967, 6.465, 11.816], [8.246, 1.367, 5.86], [4.982, 9.907, 12.36], [8.867, 2.793, 8.061], [2.487, 2.562, 12.569], [2.251, 5.004, 8.934], [7.91, 5.144, 8.384], [0.03, 6.712, 12.101], [3.472, 9.816, 8.415], [10.522, 9.548, 9.87], [1.768, 3.292, 19.01], [0.898, 1.162, 19.171], [1.448, 10.215, 24.305], [0.54, 9.742, 17.008], [10.072, 4.892, 15.658], [8.361, 4.931, 18.667], [5.671, 6.586, 20.377], [6.69, 6.717, 24.308], [0.595, 4.946, 18.683], [9.161, 7.869, 18.34], [1.762, 8.465, 22.488], [9.505, 10.22, 24.255], [9.502, 6.724, 24.262], [8.525, 1.525, 18.586], [3.082, 4.943, 18.721], [5.543, 1.467, 23.876], [4.292, 4.974, 22.295], [8.134, 6.72, 22.786], [5.77, 10.398, 20.545], [4.805, 8.525, 20.266], [4.292, 1.467, 22.29], [7.018, 4.969, 22.492], [7.085, 6.545, 18.889], [7.017, 1.468, 22.492], [3.201, 6.858, 20.56], [4.248, 6.727, 24.253], [8.412, 6.718, 20.631], [0.425, 6.581, 20.537], [5.546, 4.969, 23.88], [4.536, 1.533, 20.159], [7.016, 8.469, 22.494], [4.535, 4.914, 20.137], [1.765, 1.467, 22.488], [9.544, 1.468, 22.302], [9.504, 3.218, 24.257], [6.691, 10.219, 24.308], [1.763, 4.971, 22.482], [2.88, 10.216, 22.772], [4.249, 10.22, 24.245], [9.703, 1.594, 20.209], [2.08, 10.222, 18.45], [0.3, 1.467, 23.883], [9.544, 4.971, 22.303], [5.542, 8.468, 23.88], [1.108, 8.704, 19.406], [0.3, 4.968, 23.884], [6.607, 9.823, 17.166], [0.298, 8.466, 23.886], [3.192, 10.267, 20.399], [1.446, 6.713, 24.306], [8.782, 10.162, 20.486], [1.447, 3.22, 24.299], [5.821, 4.897, 18.485], [3.096, 3.176, 20.645], [7.053, 3.236, 18.624], [2.883, 6.718, 22.775], [8.132, 10.219, 22.784], [4.25, 3.219, 24.244], [9.688, 4.928, 20.177], [6.691, 3.218, 24.304], [5.896, 1.473, 18.595], [3.339, 1.87, 18.427], [8.134, 3.218, 22.782], [9.82, 8.264, 20.245], [2.882, 3.22, 22.77], [5.653, 3.231, 20.372], [8.369, 3.182, 20.612], [9.545, 8.465, 22.302], [1.424, 7.224, 17.164], [1.816, 6.563, 19.042], [7.144, 10.442, 18.985], [4.292, 8.467, 22.292], [0.371, 3.25, 20.48], [6.193, 7.083, 17.129], [4.592, 8.848, 15.495], [6.672, 8.503, 19.368], [5.783, 0.949, 15.374], [2.809, 10.922, 16.529], [3.97, 2.839, 15.815], [1.84, 4.267, 14.375], [6.114, 6.682, 13.137], [9.636, 7.628, 15.578], [2.259, 8.857, 14.718], [5.844, 5.088, 15.549], [10.387, 8.127, 17.063], [7.128, 3.116, 16.664], [9.458, 2.348, 15.787], [4.057, 8.758, 18.327], [5.337, 8.597, 16.99], [4.929, 2.862, 11.655]]}, "run_times": ["melt and quench of 2 cells with the learned potential PET-MAD, 64 runs (162 atoms): 2,371 to 5,927 s each on 4 vCPUs (AMD EPYC, Intel Xeon).", "r²SCAN relaxation, 126 runs (162 atoms): 121 to 983 s each on 16 vCPUs (AMD EPYC, Intel Xeon).", "HSE06 single point, 4 runs (162 atoms): 377 to 1,024 s each on 16 vCPUs (AMD EPYC, Intel Xeon).", "r²SCAN relaxation (162 atoms): 635 s on 16 vCPUs (AMD EPYC)."]}